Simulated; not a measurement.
{"formula": "Al8SbAs7", "space_group": "F-43m", "property": "surface energy and band edges", "of": {"face": "(3 1 1)", "terminations": ["SbAs3, with 4 Al at 0.44 Å beneath it as cut", "Al, with 3 Al at 0.12 Å beneath it as cut"]}, "method": {"name": "r²SCAN on a slab", "program": "dft"}, "notes": ["The cut breaks 9.1 Al–As (2.46 to 2.49 Å) and 1.8 Al–Sb (2.59 Å) bonds per nm², for the two new faces together.", "The slab's two sides differ, so its energy and stress are their means, and any pair of numbers is in the order of the terminations.", "The slab is bare and stoichiometric. A learned potential (PET-OMat) chose its cut.", "The values leave out spin–orbit coupling.", "The remaining notes are on the crystal's structure and ground state.", "The gap in r²SCAN is typically 20 to 30% too narrow, by our tests.", "With spin–orbit coupling a gap in r²SCAN is usually too narrow, so it needn't be nearer the real one than the gap without."], "caution": "Some of these results are doubtful; see the notes after them.", "structure": {"cell": {"a": 11.485}, "sites": [["Al", "16e", 0.13, 0.13, 0.13], ["Al", "16e", 0.6246, 0.6246, 0.6246], ["Sb", "4a", 0, 0, 0], ["As", "4b", 0.5, 0.5, 0.5], ["As", "24g", 0.5004, 0.25, 0.25]], "relaxed_in": "r²SCAN", "starting_structure": "an ordered model of a disordered alloy, made by putting other elements into a structure from the Materials Project or the Crystallography Open Database and relaxing it with the learned potential PET-OMat", "slab": {"atoms": 160, "thickness_A": 17.3, "surface_cell": {"a": 14.07, "b": 16.24, "gamma": 73.2}}}, "values": {"mean_surface_energy_J_per_m2": null, "ionisation_energy_eV": null, "electron_affinity_eV": null}, "ground_state": {"method": "r²SCAN", "program": "dft", "energy_above_hull_meV_per_atom": 20, "magnetic_order": "none"}, "notes_on_the_results": {"notes": ["As cut, the slab has an electric field inside, from a polar cut or from charge that passes between its sides, and it wasn't relaxed. Another termination of this face needn't have one. Such a field tilts a slab's levels, and makes its energy depend on its thickness. So its figures are unreliable, and none is given as a value."], "on_the_method": {"known_error": "None applies, since it gives no value."}}, "run_times": {"this_property": ["The learned potential PET-OMat, first guess at the structure, which DFT may not use (16 atoms): 8 s on 4 vCPUs (AMD EPYC).", "The learned potential PET-OMat, screening and relaxations of candidate slabs, 4 runs (at most 128 atoms): from 61 s (1 face) to 4.2 min (7 faces) on 16 vCPUs, summing to 8.9 min.", "r²SCAN single point, 20 runs: from 14 s (48 atoms, 9 k-points, cell with vacuum) to 8.8 min (160 atoms, 16 k-points, cell with vacuum) on 16 vCPUs (AMD EPYC), summing to 39 min.", "r²SCAN single point, 4 runs: from 14 s (16 atoms, 36 k-points) to 36 s (16 atoms, 90 k-points) on 4 vCPUs (AMD EPYC), summing to 93 s.", "r²SCAN relaxation in a fixed cell, 4 runs (4 k-points, cell with vacuum): from 19 s (32 atoms, 6 steps) to 49 s (80 atoms, 5 steps) on 16 vCPUs (AMD EPYC), summing to 2.0 min.", "r²SCAN single point with band energies, 2 runs (cell with vacuum): 46 s (48 atoms, 9 k-points, bands at 16 k-points) and 1.7 min (80 atoms, 6 k-points, bands at 14 k-points) on 16 vCPUs (AMD EPYC).", "r²SCAN single point with band energies, 2 runs (16 atoms, bands at 1 k-point): 8 s (3×3×3 k-mesh) and 12 s (4×4×4 k-mesh) on 4 vCPUs (AMD EPYC).", "HSE06 single point (16 atoms, 4×4×4 k-mesh): 20 s on 16 vCPUs (AMD EPYC).", "HSE06 single point, 2 runs (4 k-points, cell with vacuum): 3.5 min (32 atoms) and 17 min (48 atoms) on 16 vCPUs (AMD EPYC).", "Together these used 20 vCPU-hours.", "These runs were for 6 cuts of its faces together."]}}